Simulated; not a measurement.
{"formula": "Li3ScBr6", "space_group": "C2", "property": "refractive index and optical absorption", "method": {"name": "r²SCAN+rVV10 by independent particles, moved to HSE06's gap, without excitons, local fields, phonons or spin–orbit coupling", "program": "dft", "known_error": "In our tests on 54 crystals with direct gaps over 1.2 eV, it missed the refractive index measured below the gap by 3% on average, while Abbe numbers were about a quarter too high, and absorption near the edge was often only half the measured."}, "notes": ["The onsets rest on HSE06's gap, which is too narrow in such halides, and leave out excitons, which lower a real edge and so take back part of that error. In our tests on five, that gap lay from 1.5 eV under the measured edge of absorption to 0.3 above it.", "Coordinates of k are in the reciprocal axes of the conventional cell.", "The remaining notes are on the crystal's structure and ground state.", "The gap of a halide in r²SCAN+rVV10 is typically 25 to 35% too narrow, by our tests."], "structure": {"cell": {"a": 6.688, "b": 11.506, "c": 6.684, "beta": 109.54}, "sites": [["Li", "2a", 0, 0, 0], ["Li", "2a", 0, 0.3384, 0], ["Li", "2b", 0, 0.5076, 0.5], ["Sc", "2a", 0, 0.67, 0], ["Br", "4c", 0.2375, 0.5064, 0.2472], ["Br", "4c", 0.245, 0.8336, 0.2387], ["Br", "4c", 0.246, 0.6658, 0.7618]], "relaxed_in": "r²SCAN+rVV10", "starting_structure": "a calculated one, made by putting other elements into a structure from the Materials Project or the Crystallography Open Database and relaxing it with the learned potential PET-OMat"}, "values": {"refractive_index_at_long_wavelengths": 1.89, "electronic_permittivity": 3.55, "refractive_index_at_589_nm": 1.93, "refractive_index_at_589_nm_by_polarisation": {"nearly perpendicular to the ab plane": 1.92, "at 3° from a": 1.93, "along b": 1.94}, "birefringence_at_long_wavelengths": 0.016, "birefringence_at_589_nm": 0.019, "abbe_number": 26, "onset_of_direct_absorption_at_1_per_μm_eV": 4.66, "onset_above_band_gap_eV": 0.13, "onset_of_direct_absorption_at_10_per_μm_eV": 4.75, "direct_absorption_at_589_nm_per_μm": 0, "efficiency_of_an_ideal_solar_cell_0.5_μm_thick_by_direct_absorption_percent": 0.0}, "ground_state": {"method": "r²SCAN+rVV10", "program": "dft", "energy_above_hull_meV_per_atom": 3, "magnetic_order": "none"}, "notes_on_the_results": {"notes": ["Every transition is moved up by 0.97 eV, which makes the least direct gap 4.55 eV, as in HSE06. That is also its band gap, to within 0.02 eV.", "The transition across r²SCAN+rVV10's least direct gap, at the zone-boundary point k = (0, 1, 0), is weak: its Kane energy 2|p|²/m is 0.03 eV, as a mean over polarisations. The first transition at that point whose mean Kane energy is 1 eV or more lies 2.09 eV higher.", "The polarisations' onsets lie close together: their spread, from where one reaches 1 per μm to where all do, is 0.07 eV.", "Up to 12 eV, the mean ε₂, smoothed by 0.1 eV, has 5 peaks, of which the lowest in energy and the most prominent are 2.5 at 4.9 eV, 3.0 at 5.5 eV, 5.7 at 9.9 eV and 5.7 at 11.3 eV.", "Spin–orbit coupling, which is left out, narrows the band gap by 0.19 eV, but hardly changes the least direct one."]}, "run_times": {"this_property": ["HSE06 single point with band energies (10 atoms, 3×3×3 k-mesh, bands at 6 k-points): 12 s on 16 vCPUs (AMD EPYC).", "r²SCAN+rVV10 single point with independent-particle optics (10 atoms, 84 k-points, 81 bands, k·p interpolation between the k-points): 92 s on 4 vCPUs (Intel Xeon).", "r²SCAN+rVV10 single point with independent-particle optics (10 atoms, 84 k-points, 1 k-point for the optics, 28 empty bands): 57 s on 4 vCPUs (Intel Xeon).", "Together these used 13 vCPU-minutes."]}}